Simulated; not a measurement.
{"step": "CH* → C* + H*", "face": "Ti₅Si₃(0001)", "about": "Part of a network of reactions for the thermal atomic layer deposition of Ti5Si3 on itself. The slab was cut from the crystal at rev-vdW-DF2's lattice (a = 7.444, c = 5.105 Å), and is 7.7 Å thick, with its lowest 53% of atoms held and Si and Ti outermost. In rev-vdW-DF2 it had the lowest surface energy of 13 endings of 3 low-index faces that aren't polar, each in its smallest cell, at chemical potentials midway between those of the film's equilibria with its two neighbouring solids. It's a magnet in rev-vdW-DF2, with up to 0.3 μB on an atom, and the learned potentials that proposed its structures take no spin. In rev-vdW-DF2's tests of this slab with Cl, CO and an adatom, a finer k-mesh than the energies' moved an energy of adsorption by up to 0.005 eV (0.2%), and more held layers by 0.08 eV (3.8%), where the percentages are of those energies' mean size. The moments lie in the slab's held underside, and the calculated crystal has none. They vary by a few μB a cell with the method and the k-mesh, at little cost in energy. r²SCAN+rVV10 would make the clean slab a stronger magnet, and 10 meV an atom lower than without spin, but that state isn't used.", "method": "Plane-wave PAW DFT in our DFT code. rev-vdW-DF2 made the structures and vibrations, from starts that learned potentials proposed, and r²SCAN+rVV10, optB88-vdW and RPBE are single points on those structures. optB88-vdW is close kin to rev-vdW-DF2, so their agreement shows little, and RPBE has no dispersion, so it binds large fragments too weakly. A star marks what is adsorbed. Each fragment is alone in its cell on a clean face, where a film that grows is crowded and rough. Energies are electronic, with no zero-point energy unless they say so. The slab is Ti54Si36, with its lowest 48 atoms held, in a cell of 1.44 nm² by 22.5 Å, with a dipole correction. Its k-mesh is 2×2 shifted for structures and 3×3 shifted for energies, which are extrapolated from a Gaussian smearing of 0.2 eV. Each energy had a search for lower electronic states. rev-vdW-DF2's also tested for a magnet, and the other methods have spin only where it found one. Wavenumbers are with the slab held still, so by the reduced mass the stretch of a bond to one of its atoms is too low, by up to about half where that atom is much the lighter. Reactants and products are each at their lowest found, and apart, from runs that aren't among those timed here. Atoms count as bonded within 1.22 times the sum of their covalent radii plus 0.1 Å, and hollows of different stacking aren't told apart.", "search": "The learned potential PET-MAD began 18 scans and 40 guesses with the bonds half made, and refined the lowest, which it also tried at 24 other places. Another learned potential climbed from 32 copies of the lowest tops. DFT tried 3 of the lowest paths, and a lower one may exist. Moves between sites and conformers are taken to be faster than the step. One calculator jumped between all these structures, which is the likely cause of any warning on its trajectory's energy.", "known_errors": ["Against 15 barriers of small molecules on Ru, Rh, Ir and NiAl, derived from measurements (three are those of functionals that match molecular beams, one of them RPBE), the mean absolute error was 0.41 eV (46% of the mean size) in rev-vdW-DF2, 0.50 (55%) in r²SCAN+rVV10, 0.35 (39%) in optB88-vdW and 0.16 (18%) in RPBE. On average rev-vdW-DF2 put the 7 from the gas 0.56 eV (77%) too low, the 5 splittings on the surface 0.29 eV (31%) too low and the 3 recombinations 0.28 eV (22%) too high. In rev-vdW-DF2, 29 differences between them of over 0.2 eV (0.87 on average) were 58% off, and 86% had the right sign. So rev-vdW-DF2 missed our pass mark (0.2 eV and 25%, with differences under 50% off and 85% right in sign). RPBE met it. Trends between faces are barely tested. No measured case had a halogen, a precursor or a large ligand, or was on Mo or a silicide.", "A random 162 steps were searched again on PET-MAD alone, about three times as hard and from another seed. In rev-vdW-DF2 its top was over 0.1 eV lower (about 14% of a typical barrier) in 24, and that much higher in 11. Only 10 of the lower ones were converged saddles that lead to the products, and those were at most 0.5 eV lower.", "As a test of the program alone, VASP made r²SCAN+rVV10 single points on the same structures for 1099 steps of smaller fragments without spin. Its barriers differed from our DFT code's by a mean 0.004 eV (0.6% of their mean size), and by at most 0.03."], "outcome": "The top is a saddle that was converged on DFT's forces, with a negative curvature along its mode. DFT relaxations from its two sides gave the structures before and after it. Those could stop at 0.05 eV/Å, so either may be a shelf and no true minimum.", "top_above_the_reactants_eV": {"rev-vdW-DF2": 0.83, "r²SCAN+rVV10": 0.92, "optB88-vdW": 0.89, "RPBE": 1.03, "range": "0.20 eV, 22% of their mean size (0.09 eV without RPBE)"}, "reaction_energy_eV": {"rev-vdW-DF2": -3.07, "r²SCAN+rVV10": -3.15, "optB88-vdW": -3.03, "RPBE": -2.71, "range": "0.44 eV, 15% of their mean size (0.12 eV without RPBE)", "signs": "agree"}, "rates": {"about": "By transition-state theory, at kT/h over the highest in free energy of the top and the two sides, with no tunnelling, diffusion or count of equivalent paths. Where two fragments meet, a constant is per site, and is to be multiplied by both coverages. The adsorbate's atoms vibrate harmonically on a rigid slab, with imaginary modes and those under 50 cm⁻¹ raised to that, which understates the entropy of what is loosely bound.", "°C": [200, 300, 400], "forward": {"rev-vdW-DF2_zero_point_change_to_the_top_eV": -0.08, "rev-vdW-DF2_prefactor_over_the_top_at_300_°C_per_s": "4.5e+12", "log10_rate_constant_per_s": {"rev-vdW-DF2": [4.7, 6.1, 7.1], "r²SCAN+rVV10": [3.7, 5.3, 6.4], "optB88-vdW": [4.0, 5.5, 6.6], "RPBE": [2.5, 4.3, 5.5], "range": [2.2, 1.8, 1.6], "range_without_RPBE": [1.0, 0.8, 0.7]}}, "backward": {"rev-vdW-DF2_zero_point_change_to_the_top_eV": -0.04, "rev-vdW-DF2_prefactor_over_the_top_at_300_°C_per_s": "1.3e+13", "log10_rate_constant_per_s": {"rev-vdW-DF2": [-28.0, -20.8, -15.7], "r²SCAN+rVV10": [-29.8, -22.3, -17.0], "optB88-vdW": [-28.2, -21.0, -15.9], "RPBE": [-26.3, -19.4, -14.5], "range": [3.5, 2.9, 2.5], "range_without_RPBE": [1.8, 1.5, 1.3]}}}, "in_rev-vdW-DF2": {"apart": {"CH*": "C to 1 Si and 3 Ti", "C*": "C to 6 Ti", "H*": "H to 3 Ti"}, "along_the_path": {"before": {"eV_against_the_top_on_the_structures_mesh": -0.83, "parting_C1–H2_Å": 1.11, "bonded": "C to 1 Si and 3 Ti"}, "top": {"eV_against_the_top_on_the_structures_mesh": 0.0, "parting_C1–H2_Å": 1.59, "bonded": "C to 1 Si and 3 Ti; H to 2 Ti"}, "after": {"eV_against_the_top_on_the_structures_mesh": -3.48, "parting_C1–H2_Å": 2.38, "bonded": "C to 6 Ti; H to 3 Ti"}}, "at_the_top": {"bonds_to_the_slab_Å": {"C1–Ti(s)": [1.97, 2.0, 2.25], "C1–Si(s)": [1.98], "H2–Ti(s)": [1.84, 1.92]}, "bader_charge_e": -1.85, "bader_charges_e": {"C1": -1.61, "H2": -0.24}, "work_function_eV": {"clean": 4.54, "with_it": 4.54}, "d_band_centre_of_the_bonded_atoms_when_clean_eV": 0.95, "moment_of_the_cell_μB": {"clean": 2.07, "with_it": 1.94}, "largest_move_of_a_slab_atom_Å": 0.54, "wavenumbers_cm-1": "1014i 357 486 655 1049 1414", "structure_Å": "C1 0.00 0.00 0.55; H2 -1.48 -0.39 0.97; Ti(s) -0.81 -1.68 -0.15; Ti(s) -1.81 1.05 -0.24; Ti(s) 1.03 1.52 -0.14; Si(s) 1.65 -0.97 0.09"}}, "doubts": ["Some of these results are doubtful; see the notes after them."], "notes_on_the_results": {"doubts": ["CH* has no spin in r²SCAN+rVV10, which would make the slab a stronger magnet. Its energy includes rev-vdW-DF2's change with spin less the clean slab's, of -0.02 eV.", "CH* had the program's warning on its electronic state: unconfirmed state.", "C* has no spin in r²SCAN+rVV10, which would make the slab a stronger magnet. Its energy includes rev-vdW-DF2's change with spin less the clean slab's, of 0.00 eV.", "C* had the program's warning on its electronic state: unconfirmed state.", "C* has an atom of C sunk below the slab's outer ones, and lies 2.29 eV in rev-vdW-DF2 under its lowest pose without that. Sites under a face weren't sought, so another face's or fragment's may have been missed.", "H* has no spin in r²SCAN+rVV10, which would make the slab a stronger magnet. Its energy includes rev-vdW-DF2's change with spin less the clean slab's, of -0.03 eV.", "H* had the program's warning on its electronic state: changed order, unconfirmed state.", "The top has no spin in r²SCAN+rVV10, which would make the slab a stronger magnet. Its energy includes rev-vdW-DF2's change with spin less the clean slab's, of -0.02 eV.", "The top had the program's warning on its electronic state: unconfirmed state."]}, "run_times": ["a search for a fragment's poses with the learned potential PET-MAD (92 atoms): 285 s on 16 vCPUs (Intel Xeon).", "a search for a step's saddles with the learned potential PET-MAD (92 atoms): 721 s on 16 vCPUs (Intel Xeon).", "rev-vdW-DF2 search for a saddle and its ends in our DFT code, with the learned potential PET-MAD choosing the steps, 2 runs (92 atoms): 5,387 to 9,687 s each on 16 vCPUs (Intel Xeon).", "rev-vdW-DF2 relaxation of a slab in our DFT code (90 atoms): 360 s on 16 vCPUs (AMD EPYC).", "rev-vdW-DF2 single point on a slab in our DFT code, with a search for lower electronic states, 5 runs (90 to 92 atoms): 51 to 3,039 s each on 16 vCPUs (AMD EPYC, Intel Xeon).", "r²SCAN+rVV10 single point on a slab in our DFT code, with a search for lower electronic states, 2 runs (90 to 92 atoms): 187 to 231 s each on 16 vCPUs (AMD EPYC).", "optB88-vdW single point on a slab in our DFT code, with a search for lower electronic states, 2 runs (90 to 92 atoms): 1,341 to 1,603 s each on 16 vCPUs (Intel Xeon).", "RPBE single point on a slab in our DFT code, with a search for lower electronic states, 2 runs (90 to 92 atoms): 799 to 1,184 s each on 16 vCPUs (AMD EPYC).", "searches for saddles and their ends with a learned potential, and not DFT (92 atoms): 24 s on one shared H100.", "rev-vdW-DF2 force constants of an adsorbate by finite differences in our DFT code (92 atoms): 859 s on 16 vCPUs (Intel Xeon)."]}